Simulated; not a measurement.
{"formula": "Cs2S2", "space_group": "P4_12_12", "property": "band gap", "method": {"name": "HSE06, without phonons or spin–orbit coupling, but for the values that name the coupling", "program": "dft", "known_error": "In our tests on 150 semiconductors to which it gave 1 to 4 eV, HSE06 missed the measured gap by 0.3 eV on average, and was up to about 1 eV too narrow in ionic ones."}, "notes": ["HSE06's band edges were sought on its k-mesh, at points where the ground state's bands lie at or near their edges, and where its own levels pointed to a narrower gap. So a place that symmetry doesn't fix is usually taken from those bands, and is only rough.", "Coordinates of k are in the reciprocal axes of the conventional cell."], "values": {"band_gap_eV": 3.16, "gap_type": "indirect", "valence_top_at": "Γ", "conduction_bottom_at": "near k = (0.17, 0.17, 0)", "least_direct_gap_eV": 3.21, "least_direct_gap_at": "near k = (0.14, 0, 0)", "band_gap_with_spin_orbit_eV": 3.15}, "structure": {"cell": {"a": 6.277, "c": 16.691}, "sites": [["Cs", "8b", 0.0113, 0.3102, 0.1245], ["S", "8b", 0.0071, 0.1891, 0.7144]], "relaxed_in": "r²SCAN+rVV10", "starting_structure": "a calculated one from the Alexandria database"}, "ground_state": {"method": "r²SCAN+rVV10", "program": "dft", "energy_above_hull_meV_per_atom": 12, "band_gap_eV": 2.37, "magnetic_order": "none"}, "notes_on_the_results": {"notes": ["At their nearest, the two edges' k-points lie 0.24 Å⁻¹ apart.", "The gap with spin–orbit coupling is HSE06's, less the 0.01 eV that the coupling takes from the gap in r²SCAN on this structure.", "The remaining notes are on the crystal's structure and ground state.", "The crystal lies 12 meV per atom above another structure of this formula, one built by analogy with a form of CsTe, in space group Pbam."]}, "run_times": {"this_property": ["HSE06 single point with band energies (16 atoms, 16 k-points, bands at 5 k-points): 43 s on 32 vCPUs (Intel Xeon).", "r²SCAN single point, 2 runs (16 atoms): 14 s (16 k-points) and 35 s (72 k-points) on 4 vCPUs (Intel Xeon).", "r²SCAN single point with band energies (16 atoms, 16 k-points, bands at 31 k-points): 14 s on 16 vCPUs (Intel Xeon).", "r²SCAN single point with band energies (16 atoms, 16 k-points, bands at 11 k-points): 23 s on 4 vCPUs (Intel Xeon).", "r²SCAN+SOC single point with band energies (16 atoms, 16 k-points, with a search for the band edges over many further k-points): 2.6 min on 16 vCPUs (Intel Xeon).", "Together these used 73 vCPU-minutes.", "Of these, the runs added for a study of the band edges with spin–orbit coupling (methods run: r²SCAN, r²SCAN+SOC) used 50 vCPU-minutes.", "A calculation may also rest on runs that weren't added for it."]}}